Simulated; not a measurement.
{"reaction": "[FeCl(H₂O)₅]²⁺ + Cl⁻ ⇌ [FeCl₂(H₂O)₄]⁺ + H₂O", "what": "Binding of Cl⁻, to give Fe(III) with 2 × chloride, at a net charge of +1", "ligand": {"name": "chloride", "as_a_neutral_molecule": "HCl", "SMILES_without_its_movable_protons,_and_with_its_donors_numbered": "[Cl-:1]"}, "about": "An equilibrium in water at 25 °C and infinite dilution, of the sort that decides what wet etches, cleans and polishes dissolve and keep in solution. A complex here has one central atom, and is given in its lowest form found, with whatever number of bound waters that has. Ions and ligands are crossed to fill series, so many of these species would really precipitate, polymerise or react further, or form too slowly to be seen, and none of that is considered.", "series": ["Binding of Cl⁻, to give M(III) with 2 × chloride, at a net charge of +1", "Binding of L, with a charge of −1, to give Fe(III) with 2 × L, at a net charge of +1", "Binding of Cl⁻, to give Fe(III) with n × chloride, at a net charge of +3 − n"], "method": {"solvent": "There are two models of the water, both inside a continuum. The fuller one gives each solute 12 explicit outer waters, beyond any that are bound to its centre. The other has no outer waters. The continuum has no hydrogen bonds, and hydrates small or highly charged ions too weakly, so without outer waters a reaction that neutralises charge is often too favourable by many powers of ten.", "structures": "The learned potential OrbMol-v2, with a cheap continuum and corrections from DFT, searched the number of bound waters, the donors, the protons' places, the shape and the conformation. The lowest forms were then relaxed in B3LYP-D4 by PySCF, in C-PCM water with SMD's radii, with def2-SVP on H to F, def2-TZVP on heavier atoms (less the main groups' f functions), and diffuse functions on N, chalcogens and halogens. They were ranked by their free energy in ωB97M-V, the main method, less 8 kJ/mol for each bound water, which is our estimate of its gain from outer waters. The lowest was given outer waters, as were any close second and any likely form with one or two more bound waters, which may last only among outer ones. The lowest of those was then taken, by that method and the potential's vibrations, or by DFT's own where those were in doubt. It's used in every method. The model with no outer waters uses the form from which that cluster was begun, which needn't be its own lowest. Except under its clusters, a species is described below as it is with no outer waters.", "outer_waters": "The learned potential searched about 250 arrangements of the outer waters on that form, and B3LYP-D4 relaxed the whole of the likeliest cluster in which the solute keeps its protons and ligands. Its vibrations are from one-sided differences of DFT's forces, less the potential's estimate of their anharmonic error. A solute X has the chemical potential of X(H₂O)₁₂, less that of (H₂O)₁₂ at a twelfth of the liquid's concentration. One minimum so stands for the liquid's many arrangements. Bound waters may come off as it relaxes, which leaves more than 12 outer ones, and those further ones are subtracted at water's own chemical potential. The solute's conformation isn't searched again among the waters, so it may keep an inner hydrogen bond that they would really open. A free ligand, or an ion with only water's ligands, usually has the mean of two or three independent searches. Any CCSD(T) value with outer waters is ωB97M-V's, plus what CCSD(T) changes in the reaction without them, in which each proton is for this counted as H₃O⁺ less H₂O. There is none if a species has another form among the waters.", "free_energies": "All methods share the terms for nuclear motion: a rigid rotor with B3LYP-D4's unscaled harmonic vibrations, from differences of its forces, with Grimme's free-rotor entropy for modes under about 100 cm⁻¹. Small imaginary wavenumbers, which waters' nearly free turns often give, count as real. The terms include the spin's multiplicity and the symmetry number, which for a complex and its clusters is that of its donors on the nearest ideal polyhedron, halved if it's chiral and its ligand isn't. A linear complex has the whole molecule's, if that is larger. Other forms, conformers and orbital degeneracy aren't counted. Solutes are at 1 mol/L, and water is the pure liquid.", "stand_ins": "So it searched again, with a closed-shell element standing in for the centre, for the forms of [FeCl(H₂O)₅]²⁺, and for the forms of [FeCl₂(H₂O)₄]⁺. DFT relaxed both results with the real element, and the second was taken if it was clearly lower or a new form.", "energies": "Final energies are single points by PySCF, in the def2-TZVPD basis with density fitting, in SMD's continuum of water at 25 °C, with SMD18's radii for Br and I and at least 2 Å for each metal. Elements past Kr have def2's scalar-relativistic core potentials, and there is no other relativity, no spin–orbit coupling and no counterpoise correction. The second continuum is C-PCM, with 1.2 times the van der Waals radii (1.32 Å for H, and at least 2.4 Å for metals) and no surface tensions. The values in a vacuum are on the same structures. There most ions with two or more negative charges don't bind their last electrons, which only the basis holds in. Open shells are unrestricted. Several fillings of the centre's open shell were tried where its levels lie close.", "water": "With outer waters, a water molecule's chemical potential is the step from (H₂O)₁₂ to (H₂O)₁₃, by the means of about 16 searches of each. Without them, it's that of one molecule in the continuum, at 55.34 mol/L.", "properties": "Charges, spins and Wiberg's bond orders are of ωB97M-V's orbitals in SMD, in intrinsic atomic orbitals that are built on the free atoms' Hartree–Fock orbitals. The frontier levels are that calculation's too, where the lowest empty one is often a diffuse state, and the dipole is about the centre of mass.", "tests": "Of 464 species that were searched again with twice the starts, 13 came out over 14 kJ/mol lower with outer waters, which is 2.5 powers of ten in a constant, and 13 as much higher. The largest fall was 25 kJ/mol. Of 925 searches of outer waters on ions that had several, 1 ended over 25 kJ/mol above their middle one, or the lower of two. Such a stray is left out, but wouldn't be noticed in a complex with a ligand, which nearly always has only one. In 189 reactions with no outer waters, ωB97M-V/def2-QZVPPD was 2.9 kJ/mol from the main method on average (4.2% of their free energies' mean size). In 189 reactions with no outer waters, ωB97M-V by Psi4 was 0.9 kJ/mol from the main method on average (1.3% of their free energies' mean size).", "runs": "The runs below include those on rival forms, whose warnings needn't apply to the forms that are used."}, "results": [{"model": "with 12 outer waters", "equation": "[FeCl(H₂O)₅]²⁺ + Cl⁻ ⇌ [FeCl₂(H₂O)₄]⁺ + H₂O", "known_error": "Against 553 binding constants that were measured, or follow from measured constants, ωB97M-V's values with 12 outer waters were 2.5 powers of ten off on average (50% of their mean size), with a mean error of +1.8. The other methods' average misses were: PBE0-D3(BJ) 3.3, r²SCAN-D4 2.9, CCSD(T) 2.5 (on 131). Between like-charged cases that differ only in the ion or the ligand, the 2741 changes were off by 67% of their measured mean size, and 92% of the 1754 of a power of ten or more had the right sign. Within one oxidation state, the 2708 changes were off by 67% of their measured mean size, and 92% of the 1736 of a power of ten or more had the right sign. The check of ωB97M-V, whose marks were 2 powers of ten, 50% and 85%, was missed. For the 270 with a ligand that we class, like this one, as binding by one donor, the mean error was +0.3, with a standard deviation of 1.9. For the 137 with this case's charges, the mean error was +1.3, with a standard deviation of 2.0. For the 19 with this ion, the mean error was +2.4, with a standard deviation of 4.2. For the 39 with this ligand, the mean error was −1.0, with a standard deviation of 2.0.", "scatter": "Independent searches of one solute's outer waters scatter by about 6 kJ/mol, which here is a standard deviation of about 1.5 in the value.", "log₁₀ K of binding": {"ωB97M-V": -2.7, "PBE0-D3(BJ)": -2.3, "r²SCAN-D4": -1.8}, "agreement": "The 3 methods agree in sign, and span 0.9, or 33% of ωB97M-V's value. They share the structures and the model of the water, whose errors aren't in that spread."}, {"model": "with no outer waters", "equation": "[FeCl(H₂O)₅]²⁺ + Cl⁻ ⇌ [FeCl₂(H₂O)₄]⁺ + H₂O", "known_error": "Against 553 binding constants that were measured, or follow from measured constants, ωB97M-V's values with no outer waters were 9.3 powers of ten off on average (185% of their mean size), with a mean error of +9.3. The other methods' average misses were: PBE0-D3(BJ) 10.0, r²SCAN-D4 10.1, LC-ωPBE-D3(BJ) 10.4, CCSD(T) 9.1 (on 188). Between like-charged cases that differ only in the ion or the ligand, the 2741 changes were off by 121% of their measured mean size, and 93% of the 1754 of a power of ten or more had the right sign. Within one oxidation state, the 2708 changes were off by 120% of their measured mean size, and 93% of the 1736 of a power of ten or more had the right sign. The check of ωB97M-V, whose marks were 2 powers of ten, 50% and 85%, was missed. For the 270 with a ligand that we class, like this one, as binding by one donor, the mean error was +6.9, with a standard deviation of 5.1. For the 137 with this case's charges, the mean error was +7.7, with a standard deviation of 4.2. For the 19 with this ion, the mean error was +18.2, with a standard deviation of 9.7. For the 39 with this ligand, the mean error was +8.3, with a standard deviation of 4.2.", "log₁₀ K of binding": {"ωB97M-V": 11.2, "PBE0-D3(BJ)": 12.3, "r²SCAN-D4": 12.9, "LC-ωPBE-D3(BJ)": 12.1}, "agreement": "The 4 methods agree in sign, and span 1.7, or 15% of ωB97M-V's value. They share the structures and the model of the water, whose errors aren't in that spread.", "in_another_continuum": {"ωB97M-V in C-PCM": 11.5}}], "free_energy's_parts_kJ_per_mol": {"ωB97M-V energy in a vacuum": -880.7, "ωB97M-V SMD solvation": 819.3, "B3LYP-D4 nuclear motion, with spin and symmetry": -2.5, "total with no outer waters": -63.9, "ωB97M-V change to the model with outer waters": 79.4, "total with 12 outer waters": 15.6}, "species": [{"species": "[FeCl(H₂O)₅]²⁺", "spin": "sextet", "spins_tried": ["sextet"], "ωB97M-V_⟨S²⟩": 8.756, "coordination_number": 6, "shape": "octahedral", "opposite_each_other": ["Cl and H₂O", "H₂O and H₂O", "H₂O and H₂O"], "bonds_to_the_centre": [{"donor": "Cl", "B3LYP-D4_lengths_Å": [2.225], "ωB97M-V_bond_orders": [0.66]}, {"donor": "H₂O", "B3LYP-D4_lengths_Å": [2.075, 2.075, 2.08, 2.081, 2.118], "ωB97M-V_bond_orders": [0.23, 0.24, 0.23, 0.24, 0.19]}], "ωB97M-V_charges_e": {"Fe": 1.89, "Cl": -0.58, "H₂O, on average": 0.14}, "ωB97M-V_spin_on_the_centre": 4.32, "most_positive_proton": {"on": "O", "ωB97M-V_charge_e": 0.453, "B3LYP-D4_bond_length_Å": 0.973}, "ωB97M-V_levels_eV": {"highest filled": -11.366, "lowest empty": -2.36}, "ωB97M-V_dipole_D": 13.9, "ωB97M-V_SMD_solvation_energy_kJ_per_mol": -972.2, "B3LYP-D4_zero_point_energy_kJ_per_mol": 327.8, "symmetry_number": 4, "searched": {"relaxations by the learned potential": 396, "constitutions ranked by DFT": 11, "forms that DFT began to relax": 13}, "its_clusters_with_outer_waters": [{"hydrogen_bonds_given_to_the_outer_waters": 10, "hydrogen_bonds_taken_from_them": 1, "ωB97M-V_charge_on_them_e": 0.83, "B3LYP-D4_bonds_to_the_centre_Å": {"Cl": [2.292], "H₂O": [2.035, 2.04, 2.059, 2.067, 2.153]}, "ωB97M-V_chemical_potential_less_that_with_no_outer_waters_kJ_per_mol": -62.8}]}, {"species": "Cl⁻", "spin": "singlet", "ωB97M-V_most_negative_donor's_charge_e": -1.0, "ωB97M-V_levels_eV": {"highest filled": -8.9, "lowest empty": 2.17}, "ωB97M-V_dipole_D": 0.0, "ωB97M-V_SMD_solvation_energy_kJ_per_mol": -269.7, "B3LYP-D4_zero_point_energy_kJ_per_mol": 0.0, "symmetry_number": 1, "its_clusters_with_outer_waters": [{"hydrogen_bonds_given_to_the_outer_waters": 0, "hydrogen_bonds_taken_from_them": 4, "ωB97M-V_charge_on_them_e": -0.25, "ωB97M-V_chemical_potential_less_that_with_no_outer_waters_kJ_per_mol": -32.2}, {"hydrogen_bonds_given_to_the_outer_waters": 0, "hydrogen_bonds_taken_from_them": 4, "ωB97M-V_charge_on_them_e": -0.27, "ωB97M-V_chemical_potential_less_that_with_no_outer_waters_kJ_per_mol": -30.5}, {"hydrogen_bonds_given_to_the_outer_waters": 0, "hydrogen_bonds_taken_from_them": 4, "ωB97M-V_charge_on_them_e": -0.26, "ωB97M-V_chemical_potential_less_that_with_no_outer_waters_kJ_per_mol": -31.9}]}, {"species": "[FeCl₂(H₂O)₄]⁺", "spin": "sextet", "spins_tried": ["sextet"], "ωB97M-V_⟨S²⟩": 8.758, "coordination_number": 6, "shape": "octahedral", "opposite_each_other": ["Cl and H₂O", "Cl and H₂O", "H₂O and H₂O"], "bonds_to_the_centre": [{"donor": "Cl", "B3LYP-D4_lengths_Å": [2.259, 2.26], "ωB97M-V_bond_orders": [0.58, 0.58]}, {"donor": "H₂O", "B3LYP-D4_lengths_Å": [2.112, 2.113, 2.169, 2.171], "ωB97M-V_bond_orders": [0.22, 0.22, 0.17, 0.17]}], "ωB97M-V_charges_e": {"Fe": 1.79, "Cl, on average": -0.62, "H₂O, on average": 0.11}, "ωB97M-V_spin_on_the_centre": 4.26, "most_positive_proton": {"on": "O", "ωB97M-V_charge_e": 0.445, "B3LYP-D4_bond_length_Å": 0.973}, "ωB97M-V_levels_eV": {"highest filled": -10.473, "lowest empty": -1.916}, "ωB97M-V_dipole_D": 17.3, "ωB97M-V_SMD_solvation_energy_kJ_per_mol": -391.8, "B3LYP-D4_zero_point_energy_kJ_per_mol": 266.9, "symmetry_number": 2, "searched": {"relaxations by the learned potential": 396, "constitutions ranked by DFT": 21, "forms that DFT began to relax": 13}, "B3LYP-D4_harmonic_wavenumbers_cm⁻¹": "53 100 112 122 132 134 144 148 155 167 181 186 240 245 272 332 334 349 352 410 436 464 479 616 640 659 675 1578 1581 1588 1614 3722 3724 3734 3736 3797 3799 3809 3810", "B3LYP-D4_atoms_Å": "Fe 0.000 0.000 0.000; Cl -2.028 0.989 0.115; Cl 0.099 -0.632 -2.168; O 1.078 1.781 -0.360; O -0.757 -1.839 0.715; O 0.368 0.552 2.067; O 1.900 -0.987 0.345; H 0.773 -0.130 2.630; H -1.372 -1.788 1.466; H 1.439 2.178 0.452; H 2.515 -0.547 0.958; H 1.824 1.719 -0.981; H 2.420 -1.184 -0.452; H -0.058 -2.461 0.984; H -0.408 0.872 2.558", "its_clusters_with_outer_waters": [{"hydrogen_bonds_given_to_the_outer_waters": 7, "hydrogen_bonds_taken_from_them": 3, "ωB97M-V_charge_on_them_e": 0.49, "B3LYP-D4_bonds_to_the_centre_Å": {"Cl": [2.286, 2.316], "H₂O": [2.057, 2.109, 2.132, 2.161]}, "ωB97M-V_chemical_potential_less_that_with_no_outer_waters_kJ_per_mol": -24.0}], "the_first_cluster's_B3LYP-D4_atoms_Å": "Fe 0.000 0.000 0.000; Cl -2.012 0.919 -0.686; Cl 0.732 -0.771 -2.023; O 1.081 1.737 -0.220; O -0.919 -1.851 0.524; O -0.460 0.643 2.011; O 1.615 -0.928 0.989; H 0.207 0.393 2.696; H -1.895 -1.833 0.790; H 0.961 2.404 0.503; H 1.847 -0.574 1.882; H 2.071 1.607 -0.365; H 2.462 -1.098 0.494; H -0.445 -2.193 1.301; H -1.369 0.493 2.391; O 1.771 0.186 3.438; H 1.946 -0.284 4.266; H 2.190 1.081 3.514; O -3.517 2.747 1.655; H -2.922 3.476 1.962; H -3.098 2.413 0.840; O -2.970 0.435 2.915; H -3.124 0.441 3.872; H -3.268 1.322 2.572; O -3.418 -1.736 1.307; H -3.676 -2.505 1.837; H -3.373 -0.980 1.942; O -1.798 4.758 2.464; H -1.868 4.946 3.413; H -0.920 4.320 2.353; O 3.641 1.354 -0.649; H 4.129 1.712 0.125; H 3.781 0.383 -0.625; O 4.882 2.502 1.590; H 5.293 3.350 1.350; H 5.610 1.968 1.948; O 2.777 2.707 3.347; H 3.052 3.169 4.153; H 3.570 2.689 2.757; O 2.856 -3.617 -1.690; H 3.307 -4.439 -1.443; H 1.910 -3.756 -1.437; O 3.837 -1.453 -0.398; H 4.567 -1.763 0.159; H 3.523 -2.253 -0.902; O 0.192 -4.025 -1.043; H 0.070 -4.758 -0.420; H -0.225 -3.256 -0.603; O 0.453 3.258 1.949; H -0.017 2.413 2.124; H 1.266 3.200 2.505"}], "run_times": ["a search by a learned potential (OrbMol-v2, with a cheap continuum), with single points by B3LYP-D4 in C-PCM water in PySCF, 3 runs (3 to 20 atoms): 18 to 205 s each on 8 vCPUs (AMD EPYC).", "relaxation of the likeliest forms by B3LYP-D4 in C-PCM water, in PySCF, 4 runs (15 to 20 atoms): 436 to 709 s each on 8 vCPUs (AMD EPYC, Intel Xeon).", "a search by a learned potential (OrbMol-v2, with a cheap continuum), with single points and forces by B3LYP-D4 in C-PCM water in PySCF, 2 runs (18 to 20 atoms): 197 to 238 s each on 8 vCPUs (AMD EPYC).", "a search by a learned potential (OrbMol-v2, with a cheap continuum and a closed-shell stand-in for the centre), with single points and forces by B3LYP-D4 in C-PCM water in PySCF, 2 runs (15 to 17 atoms): 168 to 183 s each on 8 vCPUs (AMD EPYC, Intel Xeon).", "relaxation of the likeliest forms by B3LYP-D4 in C-PCM water, in PySCF (3 atoms): 17 s on 4 vCPUs (AMD EPYC).", "vibrations by B3LYP-D4 in C-PCM water, in PySCF (3 atoms): 5 s on 4 vCPUs (AMD EPYC).", "def2-TZVPD single points in PySCF, in four functionals in SMD water, and in ωB97M-V also in C-PCM and a vacuum, 9 runs (1 to 17 atoms): 9 to 559 s each on 4 vCPUs (AMD EPYC).", "vibrations by B3LYP-D4 in C-PCM water, in PySCF, 2 runs (15 to 17 atoms): 293 to 316 s each on 16 vCPUs (AMD EPYC, Intel Xeon).", "a search of outer waters by a learned potential (OrbMol-v2, with a cheap continuum), 5 runs (37 to 53 atoms): 419 to 1,088 s each on 32 vCPUs (AMD EPYC, Intel Xeon).", "relaxation with outer waters by B3LYP-D4 in C-PCM water, in PySCF, 5 runs (37 to 53 atoms): 310 to 1,321 s each on 16 vCPUs (AMD EPYC, Intel Xeon).", "vibrations with outer waters by B3LYP-D4 in C-PCM water, in PySCF, 9 runs (37 to 53 atoms): 642 to 3,134 s each on 32 vCPUs (AMD EPYC).", "def2-TZVPD single points in PySCF, in three functionals in SMD water, 2 runs (51 to 53 atoms): 1,419 to 1,867 s each on 16 vCPUs (AMD EPYC, Intel Xeon).", "single point by B3LYP-D4 in C-PCM water, in PySCF (1 atoms): 11 s on 4 vCPUs (AMD EPYC).", "def2-TZVPD single points in PySCF, in three functionals in SMD water, 3 runs (37 atoms): 535 to 639 s each on 8 vCPUs (AMD EPYC, Intel Xeon)."]}